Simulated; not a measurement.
{"title": "the dangling bond of (*Ge)(*GeH)₂Ge• taking F from COF₂, on Ge(110), with one H on each top Ge atom", "sort": "a dangling bond's halogenation", "process": "chemical etching, by neutral molecules or atoms in a vacuum, with no ions, light or solvent", "equation": "(*Ge)(*GeH)₂Ge• + COF₂(g) → (*Ge)(*GeH)₂GeF + COF(g)", "notation": "A star marks an atom that is bound to the rest of the solid, a dot a dangling bond, and (g) one molecule or atom in the gas.", "surface": "Ge(110), with one H on each top Ge atom. On the reacting Ge atom, H was taken off, which leaves a dangling bond.", "molecules": ["COF₂, carbonyl fluoride"], "series": [{"series": "A dangling bond takes a halogen from a molecule (the surface: Ge(110), with one H on each top Ge atom; the site: 1; the atom's end groups: none; the atom's bonds to the solid: 3)", "what_changes": "the etchant", "here": "COF₂"}, {"series": "A dangling bond takes a halogen from a molecule (the etchant: COF₂; the atom's end groups: none; the atom's bonds to the solid: 3)", "what_changes": "the surface and its site", "here": "Ge(110), with one H on each top Ge atom; site 1; (*Ge)(*GeH)₂Ge"}], "method": {"slab": "The slab was cut from the bulk crystal, with 5 atomic layers and an H-capped back. The lowest layer and its H are held. For this record DFT relaxed all but the 24 held atoms of the slab's 83 (Ge₆₀H₂₃), in a periodic cell of 12.00 by 11.31 Å at 90° (1.36 nm²) that is 27.5 Å high. The cell's sides and the held atoms' places were set beforehand, with our DFT code, another plane-wave PAW code.", "dft": "Plane-wave PAW DFT in VASP 6.6.1, with a cutoff of 500 eV, a 2×2 mesh of k-points shifted from Γ by 0.5 and 0.5 of a step, Gaussian smearing of 0.01 eV and a dipole correction. Each gas is one molecule in a box, at the same cutoff. The PAW datasets are VASP's C_GW_new, F_GW_new, Ge_GW, Ge_d, H_GW and O_GW_new, whose projectors are applied in real space on slabs. Of an element's two, the one with the d shell as valence is for its atoms in the bonds that the search named, those that leave, those bound to N, O or F before the step, and a gas's. Structures were converged on r²SCAN+rVV10's own forces, to 0.045 eV/Å unless a doubt says otherwise, by our optimiser, in which a learned potential only chooses the next point. Each energy is then a single point from a fresh start, with its total moment held at a whole number. Where a closed shell on a slab had orbitals that polarise easily, or a narrow gap, a start with opposed moments was tried too, and a triplet if that won, if the gap was narrow or, in r²SCAN+rVV10, if one atom had filled and empty levels close together. A molecule with a small gap was tried at other total moments. Other methods began from r²SCAN+rVV10's moments, and on a slab kept an open shell's total. The lowest state is given, and that search can miss a lower one. The values in HSE06-D3(BJ), rev-vdW-DF2 and RPBE are such single points on r²SCAN+rVV10's structures, and not those methods' own minima or saddles. RPBE has no dispersion term, so can put a state that dispersion binds, as it does a large adsorbed molecule, far too high. Short launches in RPBE start each run, seed its spins, and print the charges of r²SCAN+rVV10's orbitals, which they then hold still. Their energies and forces, of which VASP can warn, aren't used. HSE06's exact exchange is on VASP's coarser grid (PRECFOCK = Fast), which by an estimate puts about 1% of such cases off by 0.02 to 0.05 eV, or over 10% of a small value.", "search": "Paths were searched with the potential PET-MAD (PET-MAD-S 1.6, learned from r²SCAN without spin), with D3(BJ) added. From 1 choice of reacting atoms it relaxed 112 poses with the bonds half made, tried to climb from 18 of them to saddles, and drove the bonds from 10 other starts, and found 10 paths, repeats included. 4 of the lowest paths were then tried in DFT. The record gives one that runs downhill from the gas if there is one, and otherwise the lowest, preferring those without side reactions. Each saddle has a negative curvature in DFT, and was followed down on both sides. A lower path, or another reaction altogether, may exist. Any barrier between the gas and the path's start wasn't searched for in DFT. Beside those counts, a second search from 40 new starts, with another learned potential, offered DFT two further paths. The path that is given came from it. The lowest product was also sought by a second search, from new starts.", "clusters": "A value “on a cluster” is the slab's in HSE06-D3(BJ), plus the named method's less HSE06-D3(BJ)'s on CH9F2Ge4O, which is cut from each structure around the reacting atoms, with H on its 7 cut bonds. A gas is its own cluster. Those runs are PySCF's, all-electron and scalar-relativistic (X2C), with density fitting and no counterpoise correction. The functionals are in x2c-TZVPPall with added diffuse functions, and the VV10 and rVV10 terms are evaluated on densities that were converged without them. Whatever the cluster leaves out, such as most of a molecule's binding by dispersion, stays the hybrid's. As a test of the cut, the change from r²SCAN+rVV10 to HSE06-D3(BJ) in the barrier differs by 0.02 eV between cluster and slab, or 2% of that value. In six steps of deposition, ωB97M-V's values on a cluster lay a mean 0.07 eV (6%) from its values on the whole slab in our DFT code, mostly binding more, and 0.19 eV (25%) for one adsorption.", "zero_point_terms": "They are harmonic, from the vibrations of 10 atoms at and around the reacting bonds, with all the others held. DFT's are from central differences of 0.03 Å, which soften the turning of an X–H, so that a free H₂'s or HF's reads up to about 200i cm⁻¹. "}, "known_errors": ["For five abstractions of H from silanes and germane by H or Br atoms in the gas, whose measured activation energies are 0.03 to 0.22 eV, r²SCAN+rVV10 and HSE06-D3(BJ) gave no barrier, and CCSD(T) on r²SCAN+rVV10's paths was 67% too low, so all missed our mark. These checks, and any counts of repeated searches, are from calculations in our DFT code, another code. The quickest 26 of 28 steps that were searched afresh in both codes had the same sort of outcome, though in one a search found only a part of the path. Their r²SCAN+rVV10 barriers and other energies differed by a mean 0.018 eV (under 2%), and by at most 0.05 eV but for two reaction energies (0.13 and 0.28 eV), whose searches probably found different products. The other 2 weren't compared.", "In a random 44 steps with a whole barrier, a harder search from another seed moved that by a mean 0.04 eV (3%), and lowered no highest saddle by over 0.05 eV, but in two it found only a barrier 0.3 or 0.5 eV (5 or 48%) higher. Of eight with a partial or stray path, it lowered one by 1.05 eV (75% of those barriers' mean). Of 11 with no barrier, it gave a saddle in one. ", "Energies are electronic ones, extrapolated to no smearing, with no zero-point, thermal or entropy terms and no spin–orbit coupling. They hold for this slab and coverage, and the slab's size wasn't varied for this case."], "doubts": ["Semilocal DFT spreads an unpaired electron too widely, which usually lowers a radical's barriers, and can remove them."], "reacting_bonds": {"mechanism_searched": "The reacting Ge atom takes F from the molecule, whose rest leaves as a radical.", "site_and_mechanism": "directly", "bonds_to_form": ["Ge49–F86"], "bonds_to_break": ["F86–C84"]}, "outcome": "One saddle was found on the path.", "values": [{"quantity": "barrier", "definition": "The energy of the saddle less that of the adsorbed complex. The path itself starts 0.08 eV above the latter, and no barrier between those two was calculated.", "eV": {"r²SCAN+rVV10": 1.23, "HSE06-D3(BJ)": 1.5, "rev-vdW-DF2": 1.08, "RPBE": 1.24, "ωB97M-V on a cluster": 1.68}, "agreement": "The slab's 3 methods with dispersion span 0.42 eV, or 34% of r²SCAN+rVV10's value.", "zero_point_term_to_add_eV": {"r²SCAN+rVV10": -0.09}}, {"quantity": "saddle's energy from the gas", "definition": "The energy of the saddle less that of the reactants apart. It's negative where the saddle lies below the gas's level.", "eV": {"r²SCAN+rVV10": 1.04, "HSE06-D3(BJ)": 1.33, "rev-vdW-DF2": 0.91, "RPBE": 1.3, "ωB97M-V on a cluster": 1.52}, "agreement": "The slab's 3 methods with dispersion agree on the sign, and span 0.42 eV, or 40% of r²SCAN+rVV10's value. RPBE, without dispersion, has the same sign as r²SCAN+rVV10.", "zero_point_term_to_add_eV": {"r²SCAN+rVV10": -0.08}}, {"quantity": "reverse barrier", "definition": "The energy of the saddle less that of the path's end.", "eV": {"r²SCAN+rVV10": 0.86, "HSE06-D3(BJ)": 0.97, "rev-vdW-DF2": 0.64, "RPBE": 0.8, "ωB97M-V on a cluster": 1.24}, "agreement": "The slab's 3 methods with dispersion span 0.33 eV, or 38% of r²SCAN+rVV10's value.", "zero_point_term_to_add_eV": {"r²SCAN+rVV10": -0.01}}, {"quantity": "largest rise", "definition": "Each method's own largest rise from one state to a later one, between the reactants and the products, among the states that it calculated. In r²SCAN+rVV10 it's from the adsorbed complex to the saddle.", "eV": {"r²SCAN+rVV10": 1.23, "HSE06-D3(BJ)": 1.5, "rev-vdW-DF2": 1.08, "RPBE": 1.3, "ωB97M-V on a cluster": 1.68}, "agreement": "The slab's 3 methods with dispersion span 0.42 eV, or 34% of r²SCAN+rVV10's value.", "zero_point_term_to_add_eV": {"r²SCAN+rVV10": -0.09}}, {"quantity": "adsorption energy", "definition": "The energy of the adsorbed complex less that of the reactants apart. It's negative where the gas binds, before it reacts. Only places near the reacting sites were searched.", "eV": {"r²SCAN+rVV10": -0.18, "HSE06-D3(BJ)": -0.17, "rev-vdW-DF2": -0.17, "RPBE": 0.07, "ωB97M-V on a cluster": -0.16}, "agreement": "The slab's 3 methods with dispersion agree on the sign, and span 0.01 eV, or 6% of r²SCAN+rVV10's value. RPBE, without dispersion, has the opposite sign to r²SCAN+rVV10.", "zero_point_term_to_add_eV": {"r²SCAN+rVV10": 0.02}}, {"quantity": "reaction energy", "definition": "The energy of the products apart less that of the reactants apart. It's negative where the step releases energy. The surface after was relaxed from this path's end, and may not be in its lowest form.", "eV": {"r²SCAN+rVV10": 0.41, "HSE06-D3(BJ)": 0.54, "rev-vdW-DF2": 0.48, "RPBE": 0.46, "ωB97M-V on a cluster": 0.47}, "agreement": "The slab's 3 methods with dispersion agree on the sign, and span 0.13 eV, or 32% of r²SCAN+rVV10's value. RPBE, without dispersion, has the same sign as r²SCAN+rVV10.", "zero_point_term_to_add_eV": {"r²SCAN+rVV10": -0.1}}, {"quantity": "reaction energy before anything leaves", "definition": "The energy of the path's end less that of the reactants apart.", "eV": {"r²SCAN+rVV10": 0.19, "HSE06-D3(BJ)": 0.36, "rev-vdW-DF2": 0.27, "RPBE": 0.5, "ωB97M-V on a cluster": 0.28}, "agreement": "The slab's 3 methods with dispersion agree on the sign, and span 0.17 eV, or 89% of r²SCAN+rVV10's value. RPBE, without dispersion, has the same sign as r²SCAN+rVV10.", "zero_point_term_to_add_eV": {"r²SCAN+rVV10": -0.07}}, {"quantity": "desorption energy of what leaves", "definition": "The energy of the products apart less that of the path's end. It includes the surface's relaxation afterwards, and no barrier to it was searched for.", "eV": {"r²SCAN+rVV10": 0.22, "HSE06-D3(BJ)": 0.18, "rev-vdW-DF2": 0.2, "RPBE": -0.04, "ωB97M-V on a cluster": 0.2}, "agreement": "The slab's 3 methods with dispersion agree on the sign, and span 0.04 eV, or 18% of r²SCAN+rVV10's value. RPBE, without dispersion, has the opposite sign to r²SCAN+rVV10.", "zero_point_term_to_add_eV": {"r²SCAN+rVV10": -0.03}}], "rate_constants": {"about": "log₁₀ of rates in s⁻¹ over one saddle at one site, by harmonic transition-state theory. Each takes its method's energies, and r²SCAN+rVV10's quantum vibrations of the atoms that the zero-point terms cover, with those under 50 cm⁻¹ raised to that. The spread is that of the methods with dispersion. It isn't the whole error, since tunnelling, other paths, anharmonic motion and the other atoms' entropy are left out. None is given where a barrier is too low for the theory, or from a molecule that the method binds by under 3kT. They haven't been checked against measurements, and aren't rates of growth or etching.", "tables": [{"of": "From the gas over the saddle. It's for a free site and an ideal gas at 1 Torr, and holds while adsorbed molecules mostly desorb again. None is given where they would mostly fill the site.", "rates": [{"celsius": 25, "log10_per_second": {"r²SCAN+rVV10": -14.7, "HSE06-D3(BJ)": -19.5, "rev-vdW-DF2": -12.5, "RPBE": -19.1, "ωB97M-V on a cluster": -22.8}, "spread_in_decades": 10.3}, {"celsius": 250, "log10_per_second": {"r²SCAN+rVV10": -7.1, "HSE06-D3(BJ)": -9.8, "rev-vdW-DF2": -5.8, "RPBE": -9.6, "ωB97M-V on a cluster": -11.7}, "spread_in_decades": 5.9}, {"celsius": 600, "log10_per_second": {"r²SCAN+rVV10": -2.8, "HSE06-D3(BJ)": -4.4, "rev-vdW-DF2": -2.0, "RPBE": -4.3, "ωB97M-V on a cluster": -5.5}, "spread_in_decades": 3.5}]}, {"of": "From the adsorbed complex over the saddle. The molecule can desorb instead, so this doesn't rank gases by how readily they react.", "rates": [{"celsius": 25, "log10_per_second": {"r²SCAN+rVV10": -6.9, "HSE06-D3(BJ)": -11.5, "rev-vdW-DF2": -4.4, "RPBE": null, "ωB97M-V on a cluster": -14.6}, "spread_in_decades": 10.2}, {"celsius": 250, "log10_per_second": {"r²SCAN+rVV10": 1.6, "HSE06-D3(BJ)": -1.1, "rev-vdW-DF2": 3.0, "RPBE": null, "ωB97M-V on a cluster": -2.8}, "spread_in_decades": 5.8}]}, {"of": "Backwards from the path's end over the saddle. The molecule can desorb instead, so this doesn't rank gases by how readily they react.", "rates": [{"celsius": 25, "log10_per_second": {"r²SCAN+rVV10": -1.7, "HSE06-D3(BJ)": -3.6, "rev-vdW-DF2": 2.0, "RPBE": null, "ωB97M-V on a cluster": -8.3}, "spread_in_decades": 10.3}, {"celsius": 250, "log10_per_second": {"r²SCAN+rVV10": 4.5, "HSE06-D3(BJ)": 3.4, "rev-vdW-DF2": 6.6, "RPBE": null, "ωB97M-V on a cluster": 0.7}, "spread_in_decades": 5.9}]}]}, "notes": ["A separate search over sites and conformers found no product of this equation alone that lies more than 0.05 eV below this path's."], "states": {"about": "All of these are r²SCAN+rVV10's, unless a key names another method. An atom's number is its place in the cell, and a bonded neighbour is any atom within about 1.3 times the sum of the covalent radii, which at a saddle can be a mere contact. Energies count from the surface before the step, with any arriving gas far away. An imaginary wavenumber is from DFT's curvature along a direction that the optimiser's model gave, so its size is roughly a lower limit. Stiff vibrations are the harmonic ones above 1300 cm⁻¹, of the atoms around the reacting bonds alone. An atom's moment is that within its Voronoi cell. A slab's gap and edges are those of the whole thin slab at its k-points, surface states and underside included, so they aren't the material's own. Those points omit Γ, so they can overstate even the slab's gap, and serve only to compare states. Where a molecule has no bound empty level, its LUMO is a state of its box. The dipole is the whole cell's, and is positive where its positive end is on top. Bader's charges are left out where their basins were doubtful, and on a slab with covalent bonds between like atoms, where their signs can mislead. Hirshfeld's are on another scale, and are usually several times smaller. ", "in_order": [{"state": "the surface before the step", "is": "a minimum", "stiff_vibrations_per_cm": [2063, 2066], "bonded_neighbours_Å": {"Ge49": "Ge57 2.43, Ge55 2.43, Ge45 2.44"}, "hirshfeld_charges_e": {"Ge49": 0.01}, "moments_muB": {"cell": 1.0, "Ge49": 0.57}, "gap_eV": {"r²SCAN+rVV10": 0.81, "HSE06-D3(BJ)": 1.14}, "band_edges_from_the_vacuum_eV": {"r²SCAN+rVV10": {"highest_filled": -4.88, "lowest_empty": -4.07}, "HSE06-D3(BJ)": {"highest_filled": -5.04, "lowest_empty": -3.9}}, "dipole_e_Å": -0.03}, {"state": "the arriving gas", "is": "a molecule of COF₂", "lengths_Å": {"F86–C84": 1.32}, "stiff_vibrations_per_cm": [1967], "bonded_neighbours_Å": {"C84": "O85 1.17, F86 1.32, F87 1.32", "F86": "C84 1.32"}, "hirshfeld_charges_e": {"C84": 0.34, "F86": -0.06}, "homo_lumo_gap_eV": {"r²SCAN+rVV10": 7.49, "HSE06-D3(BJ)": 9.05}}, {"state": "the adsorbed complex", "is": "a minimum off the path, the lowest that was found with the gas whole, which may lie at another site", "energy_eV": -0.18, "lengths_Å": {"F86–C84": 1.32, "F87–H79": 2.82, "O85–H81": 2.88}, "stiff_vibrations_per_cm": [1955, 2065, 2068], "bonded_neighbours_Å": {"H79": "Ge56 1.55", "H81": "Ge58 1.55", "C84": "O85 1.17, F86 1.32, F87 1.32", "O85": "C84 1.17", "F86": "C84 1.32", "F87": "C84 1.32"}, "hirshfeld_charges_e": {"H79": -0.07, "H81": -0.07, "C84": 0.34, "O85": -0.2, "F86": -0.05, "F87": -0.05}, "moments_muB": {"cell": 1.0, "Ge49": 0.54}, "gap_eV": {"r²SCAN+rVV10": 0.77, "HSE06-D3(BJ)": 1.1}, "dipole_e_Å": 0.0}, {"state": "the path's start", "is": "a minimum", "energy_eV": -0.11, "lengths_Å": {"Ge49–F86": 4.05, "F86–C84": 1.32}}, {"state": "the saddle", "is": "a saddle", "energy_eV": 1.04, "lengths_Å": {"Ge49–F86": 2.15, "F86–C84": 1.57}, "angles_deg": {"C84–F86–Ge49": 132}, "imaginary_wavenumber_per_cm": 594, "stiff_vibrations_per_cm": [1806, 2076, 2084], "bonded_neighbours_Å": {"Ge49": "F86 2.15, Ge45 2.42, Ge57 2.42, Ge55 2.42", "C84": "O85 1.18, F87 1.34, F86 1.57", "F86": "C84 1.57, Ge49 2.15"}, "hirshfeld_charges_e": {"Ge49": 0.11, "C84": 0.23, "F86": -0.12}, "moments_muB": {"cell": 1.0, "C84": 0.39, "Ge49": 0.21}, "gap_eV": {"r²SCAN+rVV10": 0.84, "HSE06-D3(BJ)": 1.19}, "dipole_e_Å": -0.38}, {"state": "the path's end", "is": "a minimum", "energy_eV": 0.19, "lengths_Å": {"Ge49–F86": 1.79, "F86–C84": 2.61}, "stiff_vibrations_per_cm": [1897, 2072, 2088], "bonded_neighbours_Å": {"Ge49": "F86 1.79, Ge55 2.44, Ge57 2.44, Ge45 2.44", "C84": "O85 1.17, F87 1.33", "F86": "Ge49 1.79"}, "hirshfeld_charges_e": {"Ge49": 0.17, "C84": 0.22, "F86": -0.24}, "moments_muB": {"cell": 1.0, "C84": 0.67, "O85": 0.17, "F87": 0.15}, "gap_eV": {"r²SCAN+rVV10": 1.41, "HSE06-D3(BJ)": 1.84}, "dipole_e_Å": -0.15}, {"state": "the surface after the step", "is": "a minimum", "lengths_Å": {"Ge49–F86": 1.78}, "stiff_vibrations_per_cm": [2069, 2075], "bonded_neighbours_Å": {"Ge49": "F86 1.78, Ge57 2.44, Ge45 2.44, Ge55 2.44", "F86": "Ge49 1.78"}, "hirshfeld_charges_e": {"Ge49": 0.18, "F86": -0.25}, "gap_eV": {"r²SCAN+rVV10": 2.13, "HSE06-D3(BJ)": 2.48}, "band_edges_from_the_vacuum_eV": {"r²SCAN+rVV10": {"highest_filled": -5.18, "lowest_empty": -3.05}, "HSE06-D3(BJ)": {"highest_filled": -5.36, "lowest_empty": -2.88}}, "dipole_e_Å": -0.17}, {"state": "the leaving gas", "is": "a molecule of COF", "stiff_vibrations_per_cm": [1920], "bonded_neighbours_Å": {"C84": "O85 1.17, F87 1.33"}, "hirshfeld_charges_e": {"C84": 0.22}, "moments_muB": {"molecule": 1.0, "C84": 0.67, "O85": 0.17, "F87": 0.15}, "homo_lumo_gap_eV": {"r²SCAN+rVV10": 2.94, "HSE06-D3(BJ)": 4.02}}]}, "structures": {"about": "Positions in Å of the reacting groups and the atoms that hold them, with the vacuum along +z. The minima and saddles are r²SCAN+rVV10's. The slab is periodic in its plane, so two bonded atoms may be printed a cell apart.", "the path's start": "Ge45 6.00 0.01 13.26; Ge49 6.00 1.41 15.26; Ge55 4.01 2.81 15.22; Ge57 7.99 2.81 15.23; C84 6.87 -0.61 19.28; O85 8.01 -0.35 19.21; F86 6.15 -1.20 18.34; F87 6.08 -0.38 20.30", "the saddle": "Ge45 6.00 -0.03 13.20; Ge49 5.99 1.50 15.08; Ge55 3.97 2.82 15.22; Ge57 8.03 2.81 15.24; C84 6.74 0.08 18.09; O85 7.82 0.56 18.19; F86 6.08 0.05 16.67; F87 5.69 0.32 18.89", "the path's end": "Ge45 6.01 -0.02 13.20; Ge49 6.01 1.48 15.13; Ge55 3.98 2.82 15.23; Ge57 8.04 2.83 15.24; C84 6.95 1.16 18.81; O85 7.96 1.65 18.45; F86 6.00 0.36 16.52; F87 5.78 1.77 18.93"}, "run_times": ["search for the step's paths with the learned potential PET-MAD and D3(BJ) (87 atoms): 2,540 s on 16 vCPUs (AMD EPYC).", "starts for a second search with the learned potential PET-MAD and D3(BJ) (87 atoms): 217 s on 8 vCPUs (Intel Xeon).", "searches for saddles and their ends with a learned potential, and not DFT (87 atoms): 61 s on one shared H100.", "single points on a second search's paths with the learned potential PET-MAD and D3(BJ) (87 atoms): 77 s on 4 vCPUs (AMD EPYC).", "search for the lowest product with the learned potential PET-MAD and D3(BJ) (87 atoms): 138 s on 16 vCPUs (AMD EPYC).", "first guesses at the step's saddles with the learned potential PET-MAD and D3(BJ) (87 atoms): 312 s on 16 vCPUs (AMD EPYC).", "relaxations with a learned potential, and not DFT (84 atoms): 9 s on one shared H100.", "checks of the proposed structures with the learned potential PET-MAD and D3(BJ) (87 atoms): 27 s on 8 vCPUs (AMD EPYC).", "single points of a molecule or a capped cluster in HSE06-D3(BJ), ωB97M-V, r²SCAN+rVV10, in a triple-zeta basis, in PySCF, 4 runs (3 to 14 atoms): 21 to 243 s each on 8 vCPUs (AMD EPYC).", "single points of a molecule or a capped cluster in HSE06-D3(BJ), ωB97M-V, r²SCAN+rVV10, in a triple-zeta basis, in PySCF, 3 runs (17 atoms): 337 to 416 s each on 16 vCPUs (AMD EPYC)."]}